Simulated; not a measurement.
{"material": "amorphous Si₅₀Ti₂₅La₁₆Sr₉ oxide", "nominal_atomic_percent": {"La": 5.65, "O": 64.66, "Si": 17.67, "Sr": 3.18, "Ti": 8.83}, "how_its_cells_were_made": "The learned potential PET-MAD-S 1.6 cooled 6 melts of about 102 atoms (starting temperature 3800 to 4200 K) at 84 to 93 K/ps, with its pressure corrected to DFT's, to 45% of their starting temperature, and then to 300 K in a few ps. VASP, in r²SCAN+rVV10 without spin, then relaxed each glass's atoms and volume at 0 K. Springs kept the hot anions from pairing. So fast a quench leaves more disorder than a real glass has, and the composition may really crystallise or unmix.", "cell": "Number 2 of 6. One cell's values scatter about the glass's.", "atoms_in_the_cell": {"La": 6, "O": 66, "Si": 18, "Sr": 3, "Ti": 9}, "structure": {"method": "A learned potential's quench, last relaxed in r²SCAN+rVV10 by our DFT code.", "cubic_cell_side_angstrom": 11.193, "positions_angstrom": {"La": [[8.8, 10.23, 4.14], [6.8, 5.17, 9.4], [3.49, 0.19, 0.54], [8.09, 9.66, 8.78], [0.14, 6.1, 7.66], [5.24, 1.58, 7.96]], "O": [[9.33, 2.95, 5.39], [9.61, 1.89, 8.02], [9.11, 7.42, 1.73], [9.03, 3.57, 1.26], [2.11, 6.85, 6.45], [4.16, 5.89, 7.89], [4.64, 7.93, 3.44], [10.64, 0.61, 4.79], [9.68, 7.9, 7.75], [4.36, 8.19, 9.36], [1.68, 1.6, 1.91], [7.28, 0.9, 8.83], [1.95, 1.97, 8.18], [4.17, 5.71, 5.12], [4.57, 11.02, 9.64], [0.69, 10.55, 2.97], [0.18, 3.0, 3.67], [5.81, 9.7, 7.77], [2.48, 4.2, 10.4], [10.47, 1.03, 1.07], [1.78, 4.4, 7.89], [7.12, 8.93, 2.42], [6.93, 4.95, 0.44], [8.05, 0.7, 5.86], [6.92, 7.13, 7.91], [6.49, 6.79, 4.95], [4.13, 3.77, 1.08], [7.89, 0.73, 0.48], [7.77, 8.62, 10.87], [4.46, 5.8, 10.41], [0.24, 3.35, 0.27], [9.77, 10.79, 10.14], [10.73, 5.17, 5.43], [9.58, 5.83, 10.84], [7.71, 4.67, 3.16], [0.75, 8.84, 7.33], [3.37, 10.14, 2.55], [5.58, 0.19, 1.76], [0.53, 2.81, 6.18], [2.26, 9.78, 5.15], [4.29, 7.98, 6.37], [1.48, 7.59, 3.36], [3.13, 9.99, 7.84], [2.46, 5.12, 2.67], [1.39, 1.45, 10.53], [10.88, 4.19, 9.2], [10.27, 8.55, 5.17], [3.22, 3.18, 6.12], [7.74, 0.79, 3.15], [8.39, 3.27, 9.85], [6.6, 2.68, 1.82], [7.09, 3.19, 7.7], [4.06, 3.13, 3.59], [9.99, 10.49, 7.12], [2.13, 6.95, 9.35], [1.99, 9.8, 10.67], [5.11, 5.43, 2.84], [9.26, 9.96, 1.48], [7.65, 9.07, 5.95], [4.76, 9.06, 0.67], [2.43, 1.26, 4.56], [2.38, 7.19, 1.0], [11.06, 7.93, 11.09], [5.01, 1.52, 5.51], [4.95, 3.32, 9.73], [0.11, 6.02, 1.74]], "Si": [[0.62, 1.84, 0.73], [10.78, 3.6, 5.06], [3.67, 6.45, 6.43], [8.18, 8.72, 1.2], [1.88, 3.08, 7.0], [4.06, 4.2, 10.72], [7.5, 4.08, 1.68], [3.74, 6.71, 9.26], [4.49, 9.7, 8.72], [10.39, 8.95, 6.72], [3.71, 2.2, 4.88], [9.36, 0.03, 0.42], [10.27, 6.8, 0.75], [8.14, 2.26, 8.58], [6.95, 1.07, 1.78], [3.91, 4.37, 2.57], [1.63, 6.44, 2.25], [5.17, 6.53, 4.04]], "Sr": [[7.07, 2.69, 4.59], [8.92, 6.45, 4.19], [0.69, 11.01, 8.82]], "Ti": [[9.76, 4.0, 10.88], [1.66, 8.09, 10.81], [2.45, 8.83, 6.58], [5.18, 9.35, 2.24], [0.84, 1.21, 3.68], [1.22, 3.27, 9.56], [9.62, 1.22, 6.26], [1.95, 9.4, 3.39], [6.35, 8.06, 6.52]]}}, "density": {"method": "The volume that VASP's r²SCAN+rVV10 gave after the learned potential's quench.", "known_error": "It was 4% from the measured density (root mean square) in 45 oxide glasses and dense films.", "g_per_cm3": 3.66}, "thermal_conductivity": {"method": "Calculated by the harmonic theory of Allen and Feldman, in r²SCAN+rVV10 without spin, by our plane-wave PAW DFT code. That relaxed the cell's atoms again at its volume, to 0.003 eV/Å, and found its force constants by perturbation theory, at 500 eV and Γ. They were interpolated to 4×4×4 wavevectors, with the long-ranged forces of the Born charges. A mode's diffusivity sums its couplings to the others by the heat flux, and we gave that sum's delta function a Gaussian's standard deviation of 1.2 meV, which is four spacings of the lower half of the modes. The modes have Bose–Einstein statistics, and the structure is frozen at every temperature. Anharmonicity, the long free paths of sound waves, any electrons' heat and a film's interfaces are left out.", "known_error": "It usually reads low, and it failed its check on films. For about 55 bulk oxide glasses at room temperature, it gave a median 0.8 of the measured value, and 0.65 to 1.1 for eight in ten. About a quarter of those were measured as diffusivities, which we multiplied by our own heat capacities. For 19 oxide and nitride films the median was 0.8 too, but that range was 0.5 to 1.6, and it predicted the changes between one laboratory's films no better than assuming none. In–Zn and In–Ga–Zn oxides read 0.45 to 0.75, and no oxide of Hf or Zr could be checked. Other temperatures are nearly unchecked, and the cold values can be much lower still, as Si₃N₄'s was at 100 K.", "at_300_k_w_per_m_k": 0.669, "along_x_y_and_z_at_300_k_w_per_m_k": [0.667, 0.646, 0.694], "by_temperature_w_per_m_k": {"100 K": 0.362, "150 K": 0.481, "200 K": 0.564, "250 K": 0.624, "300 K": 0.669, "400 K": 0.732, "500 K": 0.771, "600 K": 0.796}}, "dielectric_response": {"method": "Perturbation theory in r²SCAN+rVV10 by our DFT code, on a shifted 2×2×2 mesh, with the ions' part from the harmonic modes at Γ. One soft mode can dominate that part in a cell.", "known_error": "These weren't themselves checked against measurements. In 356 oxide cells both constants were a median 2% above those of a method in VASP, whose static constant erred by about 25% against measured oxides. That one was 1.6 to 1.8 times too high for five of nine films with much La or Zr, and only 0.4 to 0.6 of the four highest measured constants, those of Nb₂O₅, SrTa₂O₆, LaLuO₃ and a bismuth borate.", "electronic_dielectric_constant": 3.18, "static_dielectric_constant": 10.2, "mean_born_charges_e": {"La": 4.09, "O": -1.94, "Si": 3.35, "Sr": 2.54, "Ti": 3.98}}, "run_times": ["r²SCAN+rVV10 relaxation, perturbation theory with a field and Allen–Feldman sums in our DFT code (102 atoms): 625 s on 16 vCPUs (AMD EPYC)."]}